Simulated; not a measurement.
{"formula": "PbO2", "space_group": "P4_2/mnm", "property": "core-level binding energy in X-ray photoemission", "of": {"line": "O 1s"}, "method": {"name": "HSE06 without the valence electrons' spin–orbit coupling, with a core electron taken out of one atom in a supercell of 48 atoms, and the valence electrons relaxed (ΔSCF)", "program": "The DFT code for the core holes in HSE06, with its own PAW data, and the DFT code for the rest", "known_error": "In our tests without moments, this calculation in HSE06 missed 25 measured lines of B to Ti by 0.45 eV on average, mostly on the low side. None of those tests took the electron out of a crystal that is treated as having no gap, as is done here."}, "notes": ["The energies are the calculation's own, with no measured line to set their scale. In the supercell, the DFT code's search for a lower state of the electrons was off. Satellites, vibrations and surfaces are left out."], "caution": "The crystal's structure or ground state is in some doubt; see the notes after the results.", "values": {"binding_energy_from_the_fermi_level_eV": 525.84, "counted_from": "the Fermi level"}, "structure": {"cell": {"a": 4.985, "c": 3.405}, "sites": [["Pb", "2a", 0, 0, 0], ["O", "4f", 0.3073, 0.3073, 0]], "relaxed_in": "r²SCAN", "starting_structure": "a measured one from the Crystallography Open Database"}, "ground_state": {"method": "r²SCAN", "program": "dft", "energy_above_hull_meV_per_atom": 0, "magnetic_order": "none"}, "notes_on_the_results": {"notes": ["The same calculation in plain r²SCAN gives 527.23 eV. Part of that difference is the core's own, and alike in all of the element's crystals.", "In rigid bands the hole's electron would lie 1.30 eV above the Fermi level on average, so it was taken out of the supercell. The charged supercell's potential is aligned by the far atoms, with no other correction for its images. The crystal may not screen that charge fully, which would leave the energy a little too low. We haven't tested the supercell's size in HSE06.", "With the hole, the DFT code held the valence electrons' net moment at zero.", "The remaining notes are on the crystal's structure and ground state.", "The ground state's bands, in r²SCAN, touch or overlap only slightly, and that functional can close a real gap."]}, "run_times": {"this_property": ["HSE06 single point (6 atoms, 600 k-points): 50 s on 16 vCPUs (AMD EPYC).", "r²SCAN single point (6 atoms, 600 k-points): 7 s on 4 vCPUs (AMD EPYC).", "HSE06 ΔSCF core-level binding energy from a ground state and a spin-polarised core-hole run (48 atoms, 75 k-points): 5.2 min on 16 vCPUs (AMD EPYC).", "r²SCAN ΔSCF core-level binding energy from a ground state and a spin-polarised core-hole run (48 atoms, 75 k-points): 4.7 min on 16 vCPUs (Intel Xeon).", "Together these used 2.9 vCPU-hours."]}}